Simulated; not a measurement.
{"formula": "Ag3BO3", "space_group": "R32", "property": "phonon-limited electrical resistivity", "method": {"name": "An attempt at harmonic phonons and their coupling to the electrons by linear response in r²SCAN, without spin–orbit coupling", "program": "dft", "known_error": "In our tests, several metals that have been made had an imaginary phonon in PBEsol, and of the 48 that didn't, three had one in r²SCAN."}, "notes": ["The remaining notes are on the crystal's structure and ground state.", "A real form can lie above another if it is made at high pressure or temperature. DFT can also misrank two forms, as r²SCAN puts rutile above anatase, and hcp Co above bcc.", "r²SCAN puts Cu's and Ag's filled d levels too high, so such a compound's gap is typically 0.8 to 1.5 eV too narrow, and can close."], "structure": {"cell": {"a": 10.071, "c": 3.193}, "sites": [["Ag", "9d", 0.4883, 0, 0], ["B", "3a", 0, 0, 0], ["O", "9d", 0.8637, 0, 0]], "relaxed_in": "r²SCAN", "starting_structure": "a measured one from the Crystallography Open Database"}, "values": {"resistivity_300K_microohm_cm": null}, "ground_state": {"method": "r²SCAN", "program": "dft", "energy_above_hull_meV_per_atom": 58, "magnetic_order": "none"}, "notes_on_the_results": {"notes": ["No value is given. In r²SCAN it has an imaginary harmonic phonon, of 6.3i meV at q = (0, 1, 0.5) in the reciprocal axes of the cell that is given. The crystal may distort, or be held by its atoms' own motion, or the functional may be wrong. Over the two modes of that frequency, O has 58% of the atoms' mean square displacement, Ag 21% and B 21%. That displacement is 96% in the plane of a and b. O moves almost rigidly with its nearest neighbours (B).", "The remaining notes are on the crystal's structure and ground state.", "The crystal lies 58 meV per atom above another structure of this formula, a measured one (COD 1509894) in space group R-3c."]}, "run_times": {"this_property": ["r²SCAN single point, 2 runs (7 atoms): 6 s (112 k-points) and 29 s (1,024 k-points) on 4 vCPUs (Intel Xeon).", "r²SCAN relaxation (7 atoms, 432 k-points, 2 steps): 17 s on 4 vCPUs (Intel Xeon).", "r²SCAN DFPT electron–phonon coupling with its ground state, Boltzmann resistivity and Eliashberg equations, stopped early after an imaginary phonon (7 atoms, 432 k-points, 16-point q-mesh): 2.4 min on 60 vCPUs (Intel Xeon).", "Together these used 2.5 vCPU-hours."]}}